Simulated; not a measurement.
{"formula": "MgCdTe2", "space_group": "P-4m2", "property": "point defect", "of": {"defect": "Cd on Te's site"}, "method": {"name": "r²SCAN+rVV10 supercell at one k-point, searched from several starting structures in PBEsol, corrected for its size, and set against HSE06's band edges", "program": "VASP 6.6.1, with our DFT code for the band edges and the permittivity, and pydefect 0.10.1 for the correction", "known_error": "This sort of defect wasn't checked systematically, but donors' levels deeper than 0.1 eV were 0.4 eV from measured ones on average, and anion vacancies' 0.6 eV; formation energies were 0.5 eV off for Schottky and Frenkel pairs, nearly all in halides, and a like calculation of neutral oxygen vacancies was 0.8 eV off."}, "notes": ["Charges from +2 to −4 were calculated, in a supercell of 48 atoms whose images lie 12.1 Å apart. There, at one mean-value k-point, away from Γ, VASP relaxed 26 defect structures with PBEsol, and then, with r²SCAN+rVV10, the best at each charge that the defect held. A relaxation stops, often at its first step in the second functional, once it is predicted to gain under 4 meV more in the first or 8 meV in the second, and that gain is counted. One that runs out of steps may have up to 50 meV left. The size correction (after Kumagai and Oba) uses a static permittivity of 8.6 to 8.7 by axis.", "The remaining notes are on the crystal's structure and ground state.", "The gap in r²SCAN+rVV10 is typically 20 to 30% too narrow, by our tests.", "With spin–orbit coupling a gap in r²SCAN+rVV10 is usually too narrow, so it needn't be nearer the real one than the gap without."], "caution": "Some of these results are doubtful; see the notes after them.", "values": {"host_band_gap_eV": 2.37, "stable_charges": [2, 0, -1], "further_charges_may_be_stable": true, "transition_levels": [{"charges": "+2/0", "above_valence_band_eV": 1.19, "below_conduction_band_eV": 1.18}, {"charges": "0/-1", "above_valence_band_eV": 2.32, "below_conduction_band_eV": 0.05}], "formation_energy_with_fermi_level_at_valence_band_top_eV": {"+2": 0.23, "+1": 1.47, "0": 2.61, "-1": 4.93, "-2": 7.33, "-3": 10.57}, "formation_energy_with_fermi_level_in_mid_gap_eV": 2.6, "growth_for_these_energies": {"favours_the_defect": "most", "chemical_potentials_from_elements_at_0_K_eV": {"Cd": 0.0, "Te": -1.03}, "in_equilibrium_with": ["elemental Cd", "solid CdTe from the Materials Project"]}, "opposite_growth": {"chemical_potentials_from_elements_at_0_K_eV": {"Cd": -0.94, "Te": -0.09}, "in_equilibrium_with": ["solid CdTe from the Materials Project", "solid MgTe from the Materials Project", "solid MgTe₂ from the Materials Project"], "adds_to_formation_energy_eV": 1.89}, "unpaired_electrons": {"+2": 0, "0": 0, "-1": 1}, "capture_of_a_carrier": {"charge_before": 1, "captures": "electron", "zero_phonon_line_eV": 1.22, "relaxation_energy_eV": 0.88, "mean_phonon_energy_meV": 10, "huang_rhys_factor": 84.1, "classical_barrier_to_nonradiative_capture_eV": 0.03, "emission_peak_if_radiative_eV": null, "emission_width_at_300_K_eV": null}}, "structure": {"cell": {"a": 4.589, "c": 6.454}, "sites": [["Mg", "1a", 0, 0, 0], ["Cd", "1c", 0.5, 0.5, 0.5], ["Te", "2g", 0, 0.5, 0.2445]], "relaxed_in": "r²SCAN+rVV10", "starting_structure": "a calculated one from the Materials Project"}, "ground_state": {"method": "r²SCAN+rVV10", "program": "our DFT code", "energy_above_hull_meV_per_atom": 3, "magnetic_order": "none"}, "notes_on_the_results": {"notes": ["Aligned by the mean electrostatic potential, HSE06's valence-band top lies 0.25 eV below r²SCAN+rVV10's, and its conduction-band bottom 0.12 eV above r²SCAN+rVV10's, whose gap is 2.00 eV with the supercell's settings. These values leave out spin–orbit coupling, which narrows the ground state's gap by 0.25 eV. Unless it is said below, a deep level stays put while those edges move, so its depth changes by that edge's shift.", "The level (+2/0) takes more than one electron at once, but there the charge +1 lies 0.05 eV higher, so near that a negative U isn't shown.", "At a charge of −1, with one unpaired electron and 52% of the atoms' spin on three Cd, it has 2 Cd at 2.76 Å and 2 Mg at 2.78 Å, where Te had 2 Mg at 2.78 Å and 2 Cd at 2.83 Å, and lies 0.3 Å off the site, and 2 Cd atoms have moved 0.8 Å off their sites. At a charge of 0, it has 2 Mg at 2.87 Å and 2 Cd at 2.87 to 2.91 Å, where Te had 2 Mg at 2.78 Å and 2 Cd at 2.83 Å, and lies 0.4 Å off the site, and 2 Cd atoms have moved 0.9 to 1.0 Å off their sites. At a charge of +2, it has 1 Cd at 3.02 Å, 2 Mg at 3.06 Å and 3 Te at 3.31 to 3.36 Å, where Te had 2 Mg at 2.78 Å and 2 Cd at 2.83 Å (of which 1 Cd is now 5.19 Å away), and lies 1.7 Å off the site.", "At a charge of −2 it or the atoms near it can rearrange, but the best such structure that was found misses being stable by 0.04 eV where it comes nearest: it has 2 Mg at 2.89 to 3.39 Å, 2 Cd at 2.94 to 3.45 Å and 2 Te at 3.04 to 3.21 Å, where Te had 2 Mg at 2.78 Å and 2 Cd at 2.83 Å, and lies 1.9 Å off the site, and one Cd atom has moved 2.7 Å off its site.", "These energies put the crystal 3 meV per atom above its competing phases of other formulas, which is within the functional's error, so it is taken as level with them, which narrows the chemical potentials' range or fixes them.", "At a charge of +1 the defect can capture an electron from the conduction-band bottom, which frees 1.22 eV. The atoms then move, by 20.9 amu^½ Å in mass-weighted distance, and give 0.88 eV to phonons, so the emission peaks at 0.34 eV. Of that relaxation, 0.08 eV is the correction for the cell's size, mostly for the ions' polarisation beyond it. The motion and its forces are only those within the cell. By the forces that set off that motion, the phonons' mean energy is 10 meV, and so the Huang–Rhys factor is 84. That makes the band 0.23 eV wide at half its height in the cold, and 0.51 eV at 300 K. The two states' parabolas cross 0.03 eV up, which is the classical barrier to capture without light. Any error in HSE06's gap passes into these energies. This capture is at the level (+1/0), 1.14 eV above the valence-band top and 1.22 eV below the conduction-band bottom. That isn't among the levels above, since the state at a charge of +1 misses being stable by 0.05 eV where it comes nearest. In that state, with one unpaired electron and 48% of the atoms' spin on two Cd, it has 2 Cd at 2.81 to 3.34 Å and 2 Mg at 3.04 Å, where Te had 2 Mg at 2.78 Å and 2 Cd at 2.83 Å. Stiff modes rule the phonons' mean energy, so the Huang–Rhys factor is a lower bound. By these energies so much of what the capture frees goes to phonons that it would hardly give light, so its peak and width are only for information. In our tests in GaN, this method's emission peaks were 0.15 to 0.9 eV too low.", "With the Fermi level at the valence-band top, the formation energy is 14.16 eV at a charge of −4. By these runs that charge is never stable, and in a larger cell the defect may not keep it.", "At a charge of −3, where it isn't stable, the last carriers may be the band's own, which only so small a cell holds near the defect. The size correction reaches 1.9 eV, so the energy at a charge of −3 is less sure. The level (0/−1) lies inside r²SCAN's own conduction band, and would leave the gap if it moved with that edge to HSE06's. The level (0/−1) lies so near the conduction-band bottom that the charge −1 may not be stable. Only the nearest neighbours are listed, so longer bonds may be left out."]}, "run_times": {"this_property": ["Our DFT code, r²SCAN single point, 2 runs (4 atoms): 6 s (64 k-points) and 6 s (256 k-points) on 4 vCPUs (AMD EPYC).", "Our DFT code, r²SCAN single point with band energies, 3 runs (4 atoms): from 4 s (245 k-points, bands at 4 k-points) to 9 s (64 k-points, bands at 66 k-points) on 4 vCPUs, summing to 19 s.", "Our DFT code, HSE06 single point with band energies (4 atoms, 64 k-points, bands at 1 k-point): 11 s on 16 vCPUs (AMD EPYC).", "Our DFT code, r²SCAN DFPT Γ-point phonons, permittivity and Born charges with their ground state (4 atoms, 108 k-points, further k-points of its own for the field's response): 1.9 min on 4 vCPUs (Intel Xeon Platinum 8259CL).", "pydefect, finite-size charge corrections, 28 runs: 2 to 4 s each on 4 vCPUs, summing to 59 s.", "Its runs, timed or not, include those on the perfect crystal, and any on an element, but not those behind its hull of competing phases."]}}